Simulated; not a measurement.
{"formula": "Pb4Sn2Sb2O13", "space_group": "Imm2", "property": "spin–orbit splittings at the band edges", "method": {"name": "r²SCAN with spin–orbit coupling", "program": "dft", "known_error": "In our tests on 11 semiconductors with no atom heavier than tellurium, r²SCAN's split-off energies were typically 5% under the measured ones (in Carrier and Wei, arXiv:cond-mat/0403409), while its gaps are usually too narrow, and its spin splittings have had only one test against measurement (Sakano et al., arXiv:1205.3005)."}, "notes": ["The bands, and so the gap, were made self-consistent with spin–orbit coupling, with no atom moved.", "Coordinates of k are in the reciprocal axes of the conventional cell.", "The remaining notes are on the crystal's structure and ground state.", "The gap in r²SCAN is typically 20 to 30% too narrow, by our tests.", "With spin–orbit coupling a gap in r²SCAN is usually too narrow, so it needn't be nearer the real one than the gap without."], "structure": {"cell": {"a": 7.475, "b": 7.519, "c": 10.606}, "sites": [["Pb", "4c", 0.2532, 0, 0], ["Pb", "4d", 0, 0.2508, 0.2519], ["Sn", "4c", 0.2504, 0, 0.5016], ["Sb", "4d", 0, 0.2508, 0.7523], ["O", "2a", 0, 0, 0.1226], ["O", "2a", 0, 0, 0.4225], ["O", "2a", 0, 0, 0.8195], ["O", "2b", 0, 0.5, 0.0783], ["O", "2b", 0, 0.5, 0.6865], ["O", "8e", 0.1909, 0.298, 0.8759], ["O", "8e", 0.1934, 0.2043, 0.6284]], "relaxed_in": "r²SCAN", "starting_structure": "a calculated one from the Materials Project"}, "values": {"r²SCAN_gap_without_the_coupling_eV": 1.74, "r²SCAN_gap_with_the_coupling_eV": 1.62, "valence_top_at": "near k = (0.67, 0, 0)", "conduction_bottom_at": "Γ", "valence_spin_splitting_meV": 2, "conduction_spin_splitting_meV": 0, "conduction_spin_splitting_coefficient_α_eV_Å": "under 0.05"}, "ground_state": {"method": "r²SCAN", "program": "dft", "energy_above_hull_meV_per_atom": 0, "magnetic_order": "none"}, "notes_on_the_results": {"notes": ["Without the coupling, neither edge is a threefold level that lies clear of the other bands, so no split-off energy is given.", "Spins at the valence edge: the band's two branches lie 2.4 meV apart. The edge is a valley away from the k-points at which time reversal makes them meet, so it has no linear coefficient. Of such points the band comes nearest to the edge at the zone-boundary point k = (0.5, 0, 0.5), 31 meV lower, near which its branches part by 2αk, with α of 0.05 eV Å roughly along [2 0 1], under 0.05 along [0 1 0], and next to nothing at right angles to both.", "Spins at the conduction edge: the band's two branches lie within 1 meV of each other. Near Γ they have no splitting that is linear in k, or one with a coefficient under 0.05 eV Å. The fit gives about 0.025, which is too small to be resolved here."]}, "run_times": {"this_property": ["r²SCAN+SOC single point with band energies (21 atoms, 3×3×3 k-mesh, with a search for the band edges over many further k-points): 85 s on 16 vCPUs (Intel Xeon)."]}}